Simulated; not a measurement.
{"formula": "Ba3MoN4", "space_group": "Pbca", "property": "infrared spectrum", "method": {"name": "r²SCAN, from the harmonic vibrations at Γ and the Born charges", "program": "dft", "known_error": "In our tests of r²SCAN on 200 measured infrared and Raman lines of 41 crystals, half of the frequencies were within 1.6% and nine in ten within 7%, soft ones worst, but no intensity was compared with a measurement."}, "notes": ["By symmetry, the optical modes are 24Ag + 24B1g + 24B2g + 24B3g, seen in Raman spectra alone; 23B1u + 23B2u + 23B3u, seen in infrared spectra alone; and 24Au, seen in neither.", "Only a few kinds of bond are examined in naming a mode's motion, so it may also stretch others.", "The lines are at their harmonic, transverse frequencies. Stability away from Γ wasn't calculated. Intensities are areas, averaged over directions and for a mole of the formula as it's written. A relative one has the largest as 100, and is null where symmetry forbids the line. Brackets give the direction of the field that is absorbed. Only the main shares of the kinetic energy are given.", "The remaining notes are on the crystal's structure and ground state.", "The gap in r²SCAN is typically 20 to 30% too narrow, by our tests."], "caution": "Some of these results are doubtful; see the notes after them.", "structure": {"cell": {"a": 10.399, "b": 12.175, "c": 10.877}, "sites": [["Ba", "8c", 0.0313, 0.1054, 0.1256], ["Ba", "8c", 0.1252, 0.643, 0.0287], ["Ba", "8c", 0.1997, 0.1192, 0.7213], ["Mo", "8c", 0.198, 0.114, 0.4041], ["N", "8c", 0.0728, 0.0162, 0.3477], ["N", "8c", 0.1209, 0.2186, 0.5036], ["N", "8c", 0.1895, 0.5366, 0.5059], ["N", "8c", 0.2113, 0.6774, 0.273]], "relaxed_in": "r²SCAN", "starting_structure": "a calculated one from the Materials Project"}, "values": {"infrared_active_lines": 69, "strongest_line_cm-1": 704, "its_intensity_km_per_mol": 1317, "total_intensity_km_per_mol": 8095, "highest_polar_longitudinal_frequency_cm-1": 861, "lines": [{"frequency_cm-1": 33, "symmetry": "Au", "relative_intensity": null, "raman_active": false, "kinetic_energy": "Ba 79%"}, {"frequency_cm-1": 42, "symmetry": "B3g", "relative_intensity": null, "raman_active": true, "kinetic_energy": "Ba 87%"}, {"frequency_cm-1": 43, "symmetry": "Ag", "relative_intensity": null, "raman_active": true, "kinetic_energy": "Ba 82%"}, {"frequency_cm-1": 43, "symmetry": "B1u (∥ c)", "relative_intensity": 0, "raman_active": false, "kinetic_energy": "Ba 86%"}, {"frequency_cm-1": 44, "symmetry": "B1g", "relative_intensity": null, "raman_active": true, "kinetic_energy": "Ba 84%"}, {"frequency_cm-1": 47, "symmetry": "B2u (∥ b)", "relative_intensity": 0, "raman_active": false, "kinetic_energy": "Ba 83%"}, {"frequency_cm-1": 51, "symmetry": "B2g", "relative_intensity": null, "raman_active": true, "kinetic_energy": "Ba 87%"}, {"frequency_cm-1": 52, "symmetry": "Au", "relative_intensity": null, "raman_active": false, "kinetic_energy": "Ba 91%"}, {"frequency_cm-1": 53, "symmetry": "B3g", "relative_intensity": null, "raman_active": true, "kinetic_energy": "Ba 81%"}, {"frequency_cm-1": 58, "symmetry": "Au", "relative_intensity": null, "raman_active": false, "kinetic_energy": "Ba 77%, Mo 15%"}, {"frequency_cm-1": 59, "symmetry": "B3u (∥ a)", "relative_intensity": 2, "raman_active": false, "kinetic_energy": "Ba 83%"}, {"frequency_cm-1": 59, "symmetry": "B1g", "relative_intensity": null, "raman_active": true, "kinetic_energy": "Ba 95%"}, {"frequency_cm-1": 60, "symmetry": "B2u (∥ b)", "relative_intensity": 0, "raman_active": false, "kinetic_energy": "Ba 81%"}, {"frequency_cm-1": 61, "symmetry": "Ag", "relative_intensity": null, "raman_active": true, "kinetic_energy": "Ba 88%"}, {"frequency_cm-1": 63, "symmetry": "B1u (∥ c)", "relative_intensity": 0, "raman_active": false, "kinetic_energy": "Ba 87%"}, {"frequency_cm-1": 64, "symmetry": "B2g", "relative_intensity": null, "raman_active": true, "kinetic_energy": "Ba 90%"}, {"frequency_cm-1": 67, "symmetry": "B1u (∥ c)", "relative_intensity": 0, "raman_active": false, "kinetic_energy": "Ba 73%, Mo 17%"}, {"frequency_cm-1": 68, "symmetry": "Ag", "relative_intensity": null, "raman_active": true, "kinetic_energy": "Ba 81%"}, {"frequency_cm-1": 68, "symmetry": "B3u (∥ a)", "relative_intensity": 0, "raman_active": false, "kinetic_energy": "Ba 89%"}, {"frequency_cm-1": 69, "symmetry": "B2g", "relative_intensity": null, "raman_active": true, "kinetic_energy": "Ba 86%"}, {"frequency_cm-1": 69, "symmetry": "Au", "relative_intensity": null, "raman_active": false, "kinetic_energy": "Ba 87%"}, {"frequency_cm-1": 70, "symmetry": "B2u (∥ b)", "relative_intensity": 0, "raman_active": false, "kinetic_energy": "Ba 92%"}, {"frequency_cm-1": 73, "symmetry": "B3g", "relative_intensity": null, "raman_active": true, "kinetic_energy": "Ba 91%"}, {"frequency_cm-1": 73, "symmetry": "B3u (∥ a)", "relative_intensity": 0, "raman_active": false, "kinetic_energy": "Ba 91%"}, {"frequency_cm-1": 75, "symmetry": "Ag", "relative_intensity": null, "raman_active": true, "kinetic_energy": "Ba 88%"}, {"frequency_cm-1": 76, "symmetry": "B1g", "relative_intensity": null, "raman_active": true, "kinetic_energy": "Ba 88%"}, {"frequency_cm-1": 77, "symmetry": "B3g", "relative_intensity": null, "raman_active": true, "kinetic_energy": "Ba 89%"}, {"frequency_cm-1": 77, "symmetry": "B2g", "relative_intensity": null, "raman_active": true, "kinetic_energy": "Ba 81%"}, {"frequency_cm-1": 81, "symmetry": "B3u (∥ a)", "relative_intensity": 0, "raman_active": false, "kinetic_energy": "Ba 95%"}, {"frequency_cm-1": 82, "symmetry": "Ag", "relative_intensity": null, "raman_active": true, "kinetic_energy": "Ba 93%"}, {"frequency_cm-1": 82, "symmetry": "Au", "relative_intensity": null, "raman_active": false, "kinetic_energy": "Ba 96%"}, {"frequency_cm-1": 83, "symmetry": "B2u (∥ b)", "relative_intensity": 0, "raman_active": false, "kinetic_energy": "Ba 86%"}, {"frequency_cm-1": 84, "symmetry": "B3u (∥ a)", "relative_intensity": 0, "raman_active": false, "kinetic_energy": "Ba 91%"}, {"frequency_cm-1": 84, "symmetry": "B1g", "relative_intensity": null, "raman_active": true, "kinetic_energy": "Ba 81%"}, {"frequency_cm-1": 87, "symmetry": "B1g", "relative_intensity": null, "raman_active": true, "kinetic_energy": "Ba 91%"}, {"frequency_cm-1": 87, "symmetry": "Au", "relative_intensity": null, "raman_active": false, "kinetic_energy": "Ba 96%"}, {"frequency_cm-1": 89, "symmetry": "B1u (∥ c)", "relative_intensity": 0, "raman_active": false, "kinetic_energy": "Ba 95%"}, {"frequency_cm-1": 91, "symmetry": "B1u (∥ c)", "relative_intensity": 0, "raman_active": false, "kinetic_energy": "Ba 91%"}, {"frequency_cm-1": 92, "symmetry": "Ag", "relative_intensity": null, "raman_active": true, "kinetic_energy": "Ba 65%, Mo 24%"}, {"frequency_cm-1": 93, "symmetry": "B2u (∥ b)", "relative_intensity": 0, "raman_active": false, "kinetic_energy": "Ba 95%"}, {"frequency_cm-1": 94, "symmetry": "B2g", "relative_intensity": null, "raman_active": true, "kinetic_energy": "Ba 97%"}, {"frequency_cm-1": 96, "symmetry": "B1g", "relative_intensity": null, "raman_active": true, "kinetic_energy": "Ba 84%"}, {"frequency_cm-1": 96, "symmetry": "B3g", "relative_intensity": null, "raman_active": true, "kinetic_energy": "Ba 86%"}, {"frequency_cm-1": 99, "symmetry": "B3u (∥ a)", "relative_intensity": 0, "raman_active": false, "kinetic_energy": "Ba 86%"}, {"frequency_cm-1": 100, "symmetry": "Ag", "relative_intensity": null, "raman_active": true, "kinetic_energy": "Ba 90%"}, {"frequency_cm-1": 102, "symmetry": "B2g", "relative_intensity": null, "raman_active": true, "kinetic_energy": "Ba 92%"}, {"frequency_cm-1": 102, "symmetry": "B2g", "relative_intensity": null, "raman_active": true, "kinetic_energy": "Ba 85%"}, {"frequency_cm-1": 103, "symmetry": "B2u (∥ b)", "relative_intensity": 1, "raman_active": false, "kinetic_energy": "Ba 92%"}, {"frequency_cm-1": 103, "symmetry": "B3g", "relative_intensity": null, "raman_active": true, "kinetic_energy": "Ba 87%"}, {"frequency_cm-1": 104, "symmetry": "B1u (∥ c)", "relative_intensity": 0, "raman_active": false, "kinetic_energy": "Ba 95%"}, {"frequency_cm-1": 105, "symmetry": "Au", "relative_intensity": null, "raman_active": false, "kinetic_energy": "Ba 92%"}, {"frequency_cm-1": 107, "symmetry": "B1g", "relative_intensity": null, "raman_active": true, "kinetic_energy": "Ba 95%"}, {"frequency_cm-1": 108, "symmetry": "B3g", "relative_intensity": null, "raman_active": true, "kinetic_energy": "Ba 95%"}, {"frequency_cm-1": 109, "symmetry": "B2u (∥ b)", "relative_intensity": 1, "raman_active": false, "kinetic_energy": "Ba 94%"}, {"frequency_cm-1": 109, "symmetry": "Ag", "relative_intensity": null, "raman_active": true, "kinetic_energy": "Ba 94%"}, {"frequency_cm-1": 113, "symmetry": "B1g", "relative_intensity": null, "raman_active": true, "kinetic_energy": "Ba 93%"}, {"frequency_cm-1": 113, "symmetry": "B2g", "relative_intensity": null, "raman_active": true, "kinetic_energy": "Ba 93%"}, {"frequency_cm-1": 114, "symmetry": "Au", "relative_intensity": null, "raman_active": false, "kinetic_energy": "Ba 84%"}, {"frequency_cm-1": 114, "symmetry": "B1u (∥ c)", "relative_intensity": 2, "raman_active": false, "kinetic_energy": "Ba 87%"}, {"frequency_cm-1": 114, "symmetry": "B3g", "relative_intensity": null, "raman_active": true, "kinetic_energy": "Ba 84%"}, {"frequency_cm-1": 116, "symmetry": "B3u (∥ a)", "relative_intensity": 0, "raman_active": false, "kinetic_energy": "Ba 92%"}, {"frequency_cm-1": 119, "symmetry": "B1g", "relative_intensity": null, "raman_active": true, "kinetic_energy": "Ba 88%"}, {"frequency_cm-1": 120, "symmetry": "B3u (∥ a)", "relative_intensity": 0, "raman_active": false, "kinetic_energy": "Ba 87%"}, {"frequency_cm-1": 122, "symmetry": "Ag", "relative_intensity": null, "raman_active": true, "kinetic_energy": "Ba 96%"}, {"frequency_cm-1": 125, "symmetry": "B2u (∥ b)", "relative_intensity": 2, "raman_active": false, "kinetic_energy": "Ba 71%, N 16%"}, {"frequency_cm-1": 130, "symmetry": "B3g", "relative_intensity": null, "raman_active": true, "kinetic_energy": "Ba 83%"}, {"frequency_cm-1": 131, "symmetry": "B2g", "relative_intensity": null, "raman_active": true, "kinetic_energy": "Ba 78%, N 17%"}, {"frequency_cm-1": 133, "symmetry": "Au", "relative_intensity": null, "raman_active": false, "kinetic_energy": "Ba 85%"}, {"frequency_cm-1": 134, "symmetry": "B1u (∥ c)", "relative_intensity": 1, "raman_active": false, "kinetic_energy": "Ba 90%"}, {"frequency_cm-1": 136, "symmetry": "B3g", "relative_intensity": null, "raman_active": true, "kinetic_energy": "Ba 41%, N 34%, Mo 26%"}, {"frequency_cm-1": 136, "symmetry": "Ag", "relative_intensity": null, "raman_active": true, "kinetic_energy": "Ba 43%, N 32%, Mo 25%"}, {"frequency_cm-1": 138, "symmetry": "B3u (∥ a)", "relative_intensity": 21, "raman_active": false, "kinetic_energy": "N 39%, Ba 34%, Mo 27%"}, {"frequency_cm-1": 142, "symmetry": "Au", "relative_intensity": null, "raman_active": false, "kinetic_energy": "Mo 37%, N 34%, Ba 30%", "motion": "shifts MoN₄ groups"}, {"frequency_cm-1": 142, "symmetry": "B2u (∥ b)", "relative_intensity": 7, "raman_active": false, "kinetic_energy": "Ba 44%, N 32%, Mo 23%"}, {"frequency_cm-1": 143, "symmetry": "B1u (∥ c)", "relative_intensity": 4, "raman_active": false, "kinetic_energy": "Ba 51%, Mo 27%, N 22%"}, {"frequency_cm-1": 146, "symmetry": "B1g", "relative_intensity": null, "raman_active": true, "kinetic_energy": "N 52%, Mo 24%, Ba 23%"}, {"frequency_cm-1": 149, "symmetry": "B2g", "relative_intensity": null, "raman_active": true, "kinetic_energy": "Ba 53%, N 25%, Mo 23%"}, {"frequency_cm-1": 149, "symmetry": "B1u (∥ c)", "relative_intensity": 24, "raman_active": false, "kinetic_energy": "N 54%, Mo 24%, Ba 22%"}, {"frequency_cm-1": 149, "symmetry": "Ag", "relative_intensity": null, "raman_active": true, "kinetic_energy": "N 53%, Ba 24%, Mo 23%"}, {"frequency_cm-1": 154, "symmetry": "B2g", "relative_intensity": null, "raman_active": true, "kinetic_energy": "N 55%, Mo 27%, Ba 17%"}, {"frequency_cm-1": 154, "symmetry": "B2u (∥ b)", "relative_intensity": 2, "raman_active": false, "kinetic_energy": "N 69%, Ba 19%", "motion": "turns MoN₄ groups"}, {"frequency_cm-1": 157, "symmetry": "B3g", "relative_intensity": null, "raman_active": true, "kinetic_energy": "N 57%, Ba 24%, Mo 20%"}, {"frequency_cm-1": 158, "symmetry": "B2u (∥ b)", "relative_intensity": 19, "raman_active": false, "kinetic_energy": "N 46%, Mo 29%, Ba 25%"}, {"frequency_cm-1": 159, "symmetry": "B1g", "relative_intensity": null, "raman_active": true, "kinetic_energy": "N 36%, Mo 34%, Ba 30%", "motion": "shifts MoN₄ groups"}, {"frequency_cm-1": 161, "symmetry": "Au", "relative_intensity": null, "raman_active": false, "kinetic_energy": "Mo 35%, N 35%, Ba 30%", "motion": "shifts MoN₄ groups"}, {"frequency_cm-1": 163, "symmetry": "B3u (∥ a)", "relative_intensity": 10, "raman_active": false, "kinetic_energy": "Mo 38%, N 38%, Ba 23%", "motion": "shifts MoN₄ groups"}, {"frequency_cm-1": 164, "symmetry": "Ag", "relative_intensity": null, "raman_active": true, "kinetic_energy": "N 38%, Mo 33%, Ba 29%", "motion": "shifts MoN₄ groups"}, {"frequency_cm-1": 164, "symmetry": "B1u (∥ c)", "relative_intensity": 2, "raman_active": false, "kinetic_energy": "N 43%, Mo 40%, Ba 16%", "motion": "shifts MoN₄ groups"}, {"frequency_cm-1": 166, "symmetry": "Au", "relative_intensity": null, "raman_active": false, "kinetic_energy": "N 41%, Mo 34%, Ba 25%"}, {"frequency_cm-1": 168, "symmetry": "B1g", "relative_intensity": null, "raman_active": true, "kinetic_energy": "N 50%, Mo 41%", "motion": "shifts MoN₄ groups"}, {"frequency_cm-1": 168, "symmetry": "B3g", "relative_intensity": null, "raman_active": true, "kinetic_energy": "N 39%, Mo 38%, Ba 23%", "motion": "shifts MoN₄ groups"}, {"frequency_cm-1": 169, "symmetry": "B2g", "relative_intensity": null, "raman_active": true, "kinetic_energy": "N 56%, Mo 36%"}, {"frequency_cm-1": 178, "symmetry": "B3u (∥ a)", "relative_intensity": 0, "raman_active": false, "kinetic_energy": "N 40%, Mo 38%, Ba 22%"}, {"frequency_cm-1": 186, "symmetry": "Ag", "relative_intensity": null, "raman_active": true, "kinetic_energy": "N 65%, Mo 22%"}, {"frequency_cm-1": 190, "symmetry": "B1g", "relative_intensity": null, "raman_active": true, "kinetic_energy": "N 62%, Mo 29%"}, {"frequency_cm-1": 190, "symmetry": "B1u (∥ c)", "relative_intensity": 14, "raman_active": false, "kinetic_energy": "N 69%, Ba 16%", "motion": "turns MoN₄ groups"}, {"frequency_cm-1": 192, "symmetry": "B3g", "relative_intensity": null, "raman_active": true, "kinetic_energy": "N 59%, Mo 29%"}, {"frequency_cm-1": 192, "symmetry": "B2g", "relative_intensity": null, "raman_active": true, "kinetic_energy": "N 49%, Mo 36%"}, {"frequency_cm-1": 193, "symmetry": "Au", "relative_intensity": null, "raman_active": false, "kinetic_energy": "N 73%, Mo 18%", "motion": "turns MoN₄ groups"}, {"frequency_cm-1": 193, "symmetry": "B3u (∥ a)", "relative_intensity": 3, "raman_active": false, "kinetic_energy": "N 75%", "motion": "turns MoN₄ groups"}, {"frequency_cm-1": 194, "symmetry": "B2u (∥ b)", "relative_intensity": 0, "raman_active": false, "kinetic_energy": "N 48%, Ba 26%, Mo 26%"}, {"frequency_cm-1": 206, "symmetry": "B2g", "relative_intensity": null, "raman_active": true, "kinetic_energy": "N 67%, Mo 23%", "motion": "turns MoN₄ groups"}, {"frequency_cm-1": 206, "symmetry": "Au", "relative_intensity": null, "raman_active": false, "kinetic_energy": "N 80%", "motion": "turns MoN₄ groups"}, {"frequency_cm-1": 209, "symmetry": "B1u (∥ c)", "relative_intensity": 0, "raman_active": false, "kinetic_energy": "N 80%", "motion": "turns MoN₄ groups"}, {"frequency_cm-1": 209, "symmetry": "B3u (∥ a)", "relative_intensity": 4, "raman_active": false, "kinetic_energy": "N 73%, Mo 15%", "motion": "turns MoN₄ groups"}, {"frequency_cm-1": 211, "symmetry": "B3g", "relative_intensity": null, "raman_active": true, "kinetic_energy": "N 60%, Mo 33%"}, {"frequency_cm-1": 211, "symmetry": "B2u (∥ b)", "relative_intensity": 4, "raman_active": false, "kinetic_energy": "N 53%, Mo 40%"}, {"frequency_cm-1": 213, "symmetry": "B1g", "relative_intensity": null, "raman_active": true, "kinetic_energy": "N 56%, Mo 25%, Ba 19%"}, {"frequency_cm-1": 213, "symmetry": "Ag", "relative_intensity": null, "raman_active": true, "kinetic_energy": "N 89%", "motion": "turns MoN₄ groups"}, {"frequency_cm-1": 220, "symmetry": "B1u (∥ c)", "relative_intensity": 1, "raman_active": false, "kinetic_energy": "N 85%", "motion": "turns MoN₄ groups"}, {"frequency_cm-1": 225, "symmetry": "Au", "relative_intensity": null, "raman_active": false, "kinetic_energy": "N 86%", "motion": "turns MoN₄ groups"}, {"frequency_cm-1": 232, "symmetry": "B3u (∥ a)", "relative_intensity": 2, "raman_active": false, "kinetic_energy": "N 88%", "motion": "turns MoN₄ groups"}, {"frequency_cm-1": 233, "symmetry": "B2u (∥ b)", "relative_intensity": 0, "raman_active": false, "kinetic_energy": "N 90%", "motion": "turns MoN₄ groups"}, {"frequency_cm-1": 233, "symmetry": "B3g", "relative_intensity": null, "raman_active": true, "kinetic_energy": "N 92%", "motion": "turns MoN₄ groups"}, {"frequency_cm-1": 234, "symmetry": "B2g", "relative_intensity": null, "raman_active": true, "kinetic_energy": "N 81%", "motion": "turns MoN₄ groups"}, {"frequency_cm-1": 237, "symmetry": "B1g", "relative_intensity": null, "raman_active": true, "kinetic_energy": "N 95%", "motion": "turns MoN₄ groups"}, {"frequency_cm-1": 238, "symmetry": "Ag", "relative_intensity": null, "raman_active": true, "kinetic_energy": "N 88%", "motion": "turns MoN₄ groups"}, {"frequency_cm-1": 339, "symmetry": "B2u (∥ b)", "relative_intensity": 0, "raman_active": false, "kinetic_energy": "N 93%", "motion": "bends MoN₄ groups"}, {"frequency_cm-1": 341, "symmetry": "B1g", "relative_intensity": null, "raman_active": true, "kinetic_energy": "N 94%", "motion": "bends MoN₄ groups"}, {"frequency_cm-1": 343, "symmetry": "B3u (∥ a)", "relative_intensity": 0, "raman_active": false, "kinetic_energy": "N 93%", "motion": "bends MoN₄ groups"}, {"frequency_cm-1": 345, "symmetry": "B2g", "relative_intensity": null, "raman_active": true, "kinetic_energy": "N 95%", "motion": "bends MoN₄ groups"}, {"frequency_cm-1": 345, "symmetry": "Au", "relative_intensity": null, "raman_active": false, "kinetic_energy": "N 89%", "motion": "bends MoN₄ groups"}, {"frequency_cm-1": 345, "symmetry": "B3g", "relative_intensity": null, "raman_active": true, "kinetic_energy": "N 97%", "motion": "bends MoN₄ groups"}, {"frequency_cm-1": 346, "symmetry": "Ag", "relative_intensity": null, "raman_active": true, "kinetic_energy": "N 91%", "motion": "bends MoN₄ groups"}, {"frequency_cm-1": 347, "symmetry": "Ag", "relative_intensity": null, "raman_active": true, "kinetic_energy": "N 89%", "motion": "bends MoN₄ groups"}, {"frequency_cm-1": 351, "symmetry": "B3u (∥ a)", "relative_intensity": 1, "raman_active": false, "kinetic_energy": "N 81%, Mo 18%", "motion": "bends MoN₄ groups"}, {"frequency_cm-1": 352, "symmetry": "B1u (∥ c)", "relative_intensity": 0, "raman_active": false, "kinetic_energy": "N 92%", "motion": "bends MoN₄ groups"}, {"frequency_cm-1": 354, "symmetry": "B2g", "relative_intensity": null, "raman_active": true, "kinetic_energy": "N 90%", "motion": "bends MoN₄ groups"}, {"frequency_cm-1": 354, "symmetry": "B2u (∥ b)", "relative_intensity": 7, "raman_active": false, "kinetic_energy": "N 80%, Mo 20%", "motion": "bends MoN₄ groups"}, {"frequency_cm-1": 355, "symmetry": "Ag", "relative_intensity": null, "raman_active": true, "kinetic_energy": "N 84%, Mo 15%", "motion": "bends MoN₄ groups"}, {"frequency_cm-1": 357, "symmetry": "B1g", "relative_intensity": null, "raman_active": true, "kinetic_energy": "N 81%, Mo 18%", "motion": "bends MoN₄ groups"}, {"frequency_cm-1": 359, "symmetry": "B1u (∥ c)", "relative_intensity": 0, "raman_active": false, "kinetic_energy": "N 82%, Mo 17%", "motion": "bends MoN₄ groups"}, {"frequency_cm-1": 361, "symmetry": "B3u (∥ a)", "relative_intensity": 11, "raman_active": false, "kinetic_energy": "N 83%, Mo 16%", "motion": "bends MoN₄ groups"}, {"frequency_cm-1": 362, "symmetry": "B3g", "relative_intensity": null, "raman_active": true, "kinetic_energy": "N 86%", "motion": "bends MoN₄ groups"}, {"frequency_cm-1": 366, "symmetry": "Au", "relative_intensity": null, "raman_active": false, "kinetic_energy": "N 87%", "motion": "bends MoN₄ groups"}, {"frequency_cm-1": 368, "symmetry": "B2g", "relative_intensity": null, "raman_active": true, "kinetic_energy": "N 86%", "motion": "bends MoN₄ groups"}, {"frequency_cm-1": 368, "symmetry": "B1u (∥ c)", "relative_intensity": 2, "raman_active": false, "kinetic_energy": "N 82%, Mo 18%", "motion": "bends MoN₄ groups"}, {"frequency_cm-1": 370, "symmetry": "B3g", "relative_intensity": null, "raman_active": true, "kinetic_energy": "N 85%", "motion": "bends MoN₄ groups"}, {"frequency_cm-1": 375, "symmetry": "Au", "relative_intensity": null, "raman_active": false, "kinetic_energy": "N 87%", "motion": "bends MoN₄ groups"}, {"frequency_cm-1": 375, "symmetry": "B2u (∥ b)", "relative_intensity": 6, "raman_active": false, "kinetic_energy": "N 87%", "motion": "bends MoN₄ groups"}, {"frequency_cm-1": 376, "symmetry": "Au", "relative_intensity": null, "raman_active": false, "kinetic_energy": "N 96%", "motion": "bends MoN₄ groups"}, {"frequency_cm-1": 377, "symmetry": "B1g", "relative_intensity": null, "raman_active": true, "kinetic_energy": "N 95%", "motion": "bends MoN₄ groups"}, {"frequency_cm-1": 380, "symmetry": "Ag", "relative_intensity": null, "raman_active": true, "kinetic_energy": "N 90%", "motion": "bends MoN₄ groups"}, {"frequency_cm-1": 383, "symmetry": "B3u (∥ a)", "relative_intensity": 3, "raman_active": false, "kinetic_energy": "N 92%", "motion": "bends MoN₄ groups"}, {"frequency_cm-1": 385, "symmetry": "B1g", "relative_intensity": null, "raman_active": true, "kinetic_energy": "N 88%", "motion": "bends MoN₄ groups"}, {"frequency_cm-1": 387, "symmetry": "B2u (∥ b)", "relative_intensity": 3, "raman_active": false, "kinetic_energy": "N 90%", "motion": "bends MoN₄ groups"}, {"frequency_cm-1": 388, "symmetry": "B3g", "relative_intensity": null, "raman_active": true, "kinetic_energy": "N 88%", "motion": "bends MoN₄ groups"}, {"frequency_cm-1": 396, "symmetry": "B1u (∥ c)", "relative_intensity": 16, "raman_active": false, "kinetic_energy": "N 91%", "motion": "bends MoN₄ groups"}, {"frequency_cm-1": 405, "symmetry": "B2g", "relative_intensity": null, "raman_active": true, "kinetic_energy": "N 90%", "motion": "bends MoN₄ groups"}, {"frequency_cm-1": 408, "symmetry": "B2g", "relative_intensity": null, "raman_active": true, "kinetic_energy": "N 96%", "motion": "bends MoN₄ groups"}, {"frequency_cm-1": 408, "symmetry": "B1u (∥ c)", "relative_intensity": 7, "raman_active": false, "kinetic_energy": "N 95%", "motion": "bends MoN₄ groups"}, {"frequency_cm-1": 409, "symmetry": "Au", "relative_intensity": null, "raman_active": false, "kinetic_energy": "N 88%", "motion": "bends MoN₄ groups"}, {"frequency_cm-1": 410, "symmetry": "B3g", "relative_intensity": null, "raman_active": true, "kinetic_energy": "N 96%", "motion": "bends MoN₄ groups"}, {"frequency_cm-1": 411, "symmetry": "B2u (∥ b)", "relative_intensity": 0, "raman_active": false, "kinetic_energy": "N 98%", "motion": "bends MoN₄ groups"}, {"frequency_cm-1": 412, "symmetry": "B3u (∥ a)", "relative_intensity": 6, "raman_active": false, "kinetic_energy": "N 94%", "motion": "bends MoN₄ groups"}, {"frequency_cm-1": 418, "symmetry": "Ag", "relative_intensity": null, "raman_active": true, "kinetic_energy": "N 90%", "motion": "bends MoN₄ groups"}, {"frequency_cm-1": 425, "symmetry": "B1g", "relative_intensity": null, "raman_active": true, "kinetic_energy": "N 94%", "motion": "bends MoN₄ groups"}, {"frequency_cm-1": 673, "symmetry": "Ag", "relative_intensity": null, "raman_active": true, "kinetic_energy": "N 78%, Mo 21%", "motion": "stretches Mo–N antisymmetrically"}, {"frequency_cm-1": 674, "symmetry": "B2u (∥ b)", "relative_intensity": 32, "raman_active": false, "kinetic_energy": "N 80%, Mo 20%", "motion": "stretches Mo–N antisymmetrically"}, {"frequency_cm-1": 679, "symmetry": "B2g", "relative_intensity": null, "raman_active": true, "kinetic_energy": "N 81%, Mo 19%", "motion": "stretches Mo–N antisymmetrically"}, {"frequency_cm-1": 681, "symmetry": "Au", "relative_intensity": null, "raman_active": false, "kinetic_energy": "N 80%, Mo 20%", "motion": "stretches Mo–N antisymmetrically"}, {"frequency_cm-1": 682, "symmetry": "B3u (∥ a)", "relative_intensity": 19, "raman_active": false, "kinetic_energy": "N 81%, Mo 19%", "motion": "stretches Mo–N antisymmetrically"}, {"frequency_cm-1": 684, "symmetry": "B1u (∥ c)", "relative_intensity": 72, "raman_active": false, "kinetic_energy": "N 81%, Mo 19%", "motion": "stretches Mo–N antisymmetrically"}, {"frequency_cm-1": 685, "symmetry": "B1g", "relative_intensity": null, "raman_active": true, "kinetic_energy": "N 81%, Mo 19%", "motion": "stretches Mo–N antisymmetrically"}, {"frequency_cm-1": 690, "symmetry": "B3g", "relative_intensity": null, "raman_active": true, "kinetic_energy": "N 82%, Mo 18%", "motion": "stretches Mo–N antisymmetrically"}, {"frequency_cm-1": 692, "symmetry": "Ag", "relative_intensity": null, "raman_active": true, "kinetic_energy": "N 82%, Mo 18%", "motion": "stretches Mo–N antisymmetrically"}, {"frequency_cm-1": 696, "symmetry": "B1u (∥ c)", "relative_intensity": 37, "raman_active": false, "kinetic_energy": "N 82%, Mo 18%", "motion": "stretches Mo–N antisymmetrically"}, {"frequency_cm-1": 697, "symmetry": "Ag", "relative_intensity": null, "raman_active": true, "kinetic_energy": "N 83%, Mo 17%", "motion": "stretches Mo–N antisymmetrically"}, {"frequency_cm-1": 700, "symmetry": "B1g", "relative_intensity": null, "raman_active": true, "kinetic_energy": "N 81%, Mo 19%", "motion": "stretches Mo–N antisymmetrically"}, {"frequency_cm-1": 700, "symmetry": "Au", "relative_intensity": null, "raman_active": false, "kinetic_energy": "N 82%, Mo 18%", "motion": "stretches Mo–N antisymmetrically"}, {"frequency_cm-1": 704, "symmetry": "B2u (∥ b)", "relative_intensity": 100, "raman_active": false, "kinetic_energy": "N 83%, Mo 17%", "motion": "stretches Mo–N antisymmetrically"}, {"frequency_cm-1": 704, "symmetry": "B3u (∥ a)", "relative_intensity": 94, "raman_active": false, "kinetic_energy": "N 82%, Mo 18%", "motion": "stretches Mo–N antisymmetrically"}, {"frequency_cm-1": 712, "symmetry": "B2g", "relative_intensity": null, "raman_active": true, "kinetic_energy": "N 81%, Mo 19%", "motion": "stretches Mo–N antisymmetrically"}, {"frequency_cm-1": 714, "symmetry": "B3g", "relative_intensity": null, "raman_active": true, "kinetic_energy": "N 82%, Mo 18%", "motion": "stretches Mo–N antisymmetrically"}, {"frequency_cm-1": 715, "symmetry": "B1u (∥ c)", "relative_intensity": 46, "raman_active": false, "kinetic_energy": "N 83%, Mo 17%", "motion": "stretches Mo–N antisymmetrically"}, {"frequency_cm-1": 739, "symmetry": "Au", "relative_intensity": null, "raman_active": false, "kinetic_energy": "N 84%, Mo 15%", "motion": "stretches Mo–N antisymmetrically"}, {"frequency_cm-1": 740, "symmetry": "B3g", "relative_intensity": null, "raman_active": true, "kinetic_energy": "N 84%, Mo 16%", "motion": "stretches Mo–N antisymmetrically"}, {"frequency_cm-1": 746, "symmetry": "B3u (∥ a)", "relative_intensity": 12, "raman_active": false, "kinetic_energy": "N 84%, Mo 15%", "motion": "stretches Mo–N antisymmetrically"}, {"frequency_cm-1": 749, "symmetry": "B2u (∥ b)", "relative_intensity": 4, "raman_active": false, "kinetic_energy": "N 84%, Mo 15%", "motion": "stretches Mo–N antisymmetrically"}, {"frequency_cm-1": 762, "symmetry": "B1g", "relative_intensity": null, "raman_active": true, "kinetic_energy": "N 86%", "motion": "stretches Mo–N antisymmetrically"}, {"frequency_cm-1": 764, "symmetry": "B2g", "relative_intensity": null, "raman_active": true, "kinetic_energy": "N 85%", "motion": "stretches Mo–N antisymmetrically"}, {"frequency_cm-1": 853, "symmetry": "Au", "relative_intensity": null, "raman_active": false, "kinetic_energy": "N 100%", "motion": "stretches Mo–N symmetrically"}, {"frequency_cm-1": 853, "symmetry": "B3u (∥ a)", "relative_intensity": 0, "raman_active": false, "kinetic_energy": "N 100%", "motion": "stretches Mo–N symmetrically"}, {"frequency_cm-1": 854, "symmetry": "B2g", "relative_intensity": null, "raman_active": true, "kinetic_energy": "N 100%", "motion": "stretches Mo–N symmetrically"}, {"frequency_cm-1": 855, "symmetry": "Ag", "relative_intensity": null, "raman_active": true, "kinetic_energy": "N 100%", "motion": "stretches Mo–N symmetrically"}, {"frequency_cm-1": 855, "symmetry": "B1g", "relative_intensity": null, "raman_active": true, "kinetic_energy": "N 99%", "motion": "stretches Mo–N symmetrically"}, {"frequency_cm-1": 856, "symmetry": "B1u (∥ c)", "relative_intensity": 4, "raman_active": false, "kinetic_energy": "N 100%", "motion": "stretches Mo–N symmetrically"}, {"frequency_cm-1": 858, "symmetry": "B3g", "relative_intensity": null, "raman_active": true, "kinetic_energy": "N 99%", "motion": "stretches Mo–N symmetrically"}, {"frequency_cm-1": 860, "symmetry": "B2u (∥ b)", "relative_intensity": 2, "raman_active": false, "kinetic_energy": "N 99%", "motion": "stretches Mo–N symmetrically"}]}, "ground_state": {"method": "r²SCAN", "program": "dft", "energy_above_hull_meV_per_atom": 0, "magnetic_order": "none"}, "notes_on_the_results": {"notes": ["The second strongest line, at 704 cm⁻¹, is 94% as strong as the strongest, so a small error could make them change places.", "The Born charges, as means over directions and each element's atoms, are 2.65 for Ba, 2.86 for Mo and −2.70 for N. A line's dipole needn't follow from the mean Born charges, since their principal values run from 1.63 to 3.45 for Ba and from −4.62 to −1.48 for N."]}, "run_times": {"this_property": ["r²SCAN DFPT Γ-point phonons, permittivity and Born charges with their ground state (64 atoms, 3×3×3 k-mesh, further k-points of its own for the field's response): 20 s on one H100 GPU."]}}